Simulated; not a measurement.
{"formula": "ZnInBr3", "space_group": "P1", "property": "spin–orbit splittings at the band edges", "method": {"name": "r²SCAN with spin–orbit coupling", "program": "dft", "known_error": "In our tests on 11 semiconductors with no atom heavier than tellurium, r²SCAN's split-off energies were typically 5% under the measured ones (in Carrier and Wei, arXiv:cond-mat/0403409), while its gaps are usually too narrow, and its spin splittings have had only one test against measurement (Sakano et al., arXiv:1205.3005)."}, "notes": ["The bands, and so the gap, were made self-consistent with spin–orbit coupling, with no atom moved.", "Coordinates of k are in the reciprocal axes of the conventional cell.", "The remaining notes are on the crystal's structure and ground state.", "The gap of a halide in r²SCAN+rVV10 is typically 25 to 35% too narrow, by our tests."], "caution": "The crystal's structure or ground state is in some doubt; see the notes after the results.", "values": {"r²SCAN_gap_without_the_coupling_eV": 3.25, "r²SCAN_gap_with_the_coupling_eV": 3.18, "valence_top_at": "near k = (0.5, 0.04, −0.46)", "conduction_bottom_at": "near k = (0.38, 0, −0.5)", "valence_spin_splitting_meV": 10, "valence_spin_splitting_coefficient_α_eV_Å": 0.18, "conduction_spin_splitting_meV": 73}, "structure": {"cell": {"a": 6.625, "b": 6.337, "c": 7.549, "alpha": 78.56, "beta": 90.05, "gamma": 86.14}, "sites": [["Zn", "1a", 0, 0, 0], ["Zn", "1a", 0.496, 0.0651, 0.701], ["In", "1a", 0.054, 0.6859, 0.5737], ["In", "1a", 0.5645, 0.5337, 0.14], ["Br", "1a", 0.041, 0.6208, 0.009], ["Br", "1a", 0.304, 0.2642, 0.4526], ["Br", "1a", 0.3458, 0.1184, 0.9867], ["Br", "1a", 0.5281, 0.6921, 0.6871], ["Br", "1a", 0.84, 0.1837, 0.7139], ["Br", "1a", 0.8171, 0.0782, 0.2485]], "relaxed_in": "r²SCAN+rVV10", "starting_structure": "a calculated one from the Open Quantum Materials Database"}, "ground_state": {"method": "r²SCAN+rVV10", "program": "dft", "energy_above_hull_meV_per_atom": 22, "magnetic_order": "none"}, "notes_on_the_results": {"notes": ["Without the coupling, neither edge is a threefold level that lies clear of the other bands, so no split-off energy is given.", "Spins at the valence edge: the band's two branches lie 10 meV apart. The edge lies 0.049 Å⁻¹ from the zone-boundary point k = (0.5, 0, −0.5), where time reversal makes them meet, and 2.8 meV higher than the band there. Near that point they part by 2αk, with a linear coefficient α of 0.18 eV Å roughly along [3 −2 0], 0.06 roughly along [2 3 2], and next to nothing at right angles to both. The edge's offset is partly in a direction with less splitting, and parts the levels only as 0.028 Å⁻¹ would at the largest α. The spins mix Rashba's pattern with a radial one. Their component along any one axis makes up at most 86% of their squared length, with each direction of k weighted by its splitting squared. Rashba's pattern makes up 56% of the spins' squared length, with the same weights.", "Spins at the conduction edge: the band's two branches lie 73 meV apart. The edge lies 0.119 Å⁻¹ from the zone-boundary point k = (0.5, 0, −0.5), where time reversal makes them meet, and 107 meV lower than the band there. That is more than the splitting, so the edge has been moved by something else, and no linear coefficient describes it. Close to that point the band's branches part by 2αk, with α of 1.34 eV Å along [1 0 0] and next to nothing across it, which doesn't count as the edge's.", "The remaining notes are on the crystal's structure and ground state.", "The crystal's relaxation moved far from the starting structure."]}, "run_times": {"this_property": ["r²SCAN single point (10 atoms, 36 k-points): 12 s on 4 vCPUs (AMD EPYC).", "r²SCAN single point (10 atoms, 120 k-points): 9 s on 16 vCPUs (Intel Xeon).", "r²SCAN single point with band energies, 2 runs (10 atoms, 36 k-points): 22 s (bands at 75 k-points) and 25 s (bands at 141 k-points) on 16 vCPUs (Intel Xeon).", "r²SCAN single point with band energies (10 atoms, 36 k-points, bands at 45 k-points): 22 s on 4 vCPUs (AMD EPYC).", "r²SCAN+SOC single point with band energies (10 atoms, 36 k-points, with a search for the band edges over many further k-points): 2.9 min on 16 vCPUs (Intel Xeon).", "Together these used 63 vCPU-minutes."]}}